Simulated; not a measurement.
{"material": "amorphous SiO₂/largely crystalline HfO₂ with an oxide layer of Sm, at 10.9×10¹⁴ cations/cm²", "family": "thinner and thicker dipole layers between amorphous silica and largely crystalline hafnia", "design": {"dopant": "Sm", "codopant": null, "share": 50, "cations": 12}, "added_cations_1e14_per_cm2": {"Sm": 10.88}, "method": "Learned potentials made this structure. NEP89 quenched the two films, and PET-MAD relaxed them, and then, with every mass set to 25 u, melted the middle of the stack at 5000 K, held it at 3200 K for 4.5 ps, cooled it to 1400 K in 9 ps and then to 100 K, and relaxed it. r²SCAN in our DFT code at 500 eV (PAW, Γ point, dipole correction) then relaxed it for up to 12 steps, towards 0.12 eV/Å. Atoms tagged 0 stayed where the potentials put them, and those tagged 2 moved as one body. The undoped stacks' and crystalline oxides' values were calculated beforehand in our DFT code, with the same PAW files. A threshold shift is the vacuum step of a blank, which is the same stack with a layer of HfO₂, less this stack's. The learned potential is poor for open 4f shells, so it melted Y in place of Sm, and only the DFT relaxation tells the two apart. There Sm is trivalent, with its 4f electrons held in the core, so their levels are left out of the gap. The blank's layer has as many cations as this one. What HSE06 adds to the blank is taken from a blank with eight. No cell was tested for whether bonds still join the silica to the hafnia.", "check_against_measurements": "At this dose the method failed its check. With La, Al and Y, mean shifts from the blank were 0.37 V off, where predicting no shift gives 0.29, though the three came out in the measured order. From the stack with no layer, which wasn't the check's zero, they were 0.20 V off. The measured values were interpolated or scaled from other doses, and the other elements and quantities are unchecked at this one. No measured shift was compared for Sm.", "limits": "There is no silicon channel, gate metal or fixed charge, and the layer was put at the interface by hand. The potentials have no explicit long-range electrostatics. PET-MAD's energies favour large dipoles more than r²SCAN's do, so it probably exaggerates differences between layers. The slab's free faces can set its gap. The melt's height is fixed by an assumed volume for each oxide, which the added thickness mostly repeats.", "note": "This is one small glass. Its step scatters from glass to glass by 0.6 to 1.2 V, depending on the layer, so only the mean of many is a prediction. A state's shares are as our DFT code divides it among the atoms, and another division would give other shares.", "caution": "Some of these results are doubtful; see the notes after them.", "zero_of_the_shifts": "The blank only adds HfO₂ to HfO₂, which should shift nothing, yet its vacuum step lies 0.41 ± 0.05 V from that of the stack with no layer, for an unknown cause. So the zero of these shifts is unsure by about that much, and those from the blank were mostly more negative than the measured ones.", "threshold_shift_of_all_cells_V": {"mean": -0.687, "standard_error": 0.083, "cells": 125, "mean_from_the_stack_with_no_layer": -0.275}, "r2SCAN": {"vacuum_step_hafnia_less_silica_eV": -0.599, "slab_gap_eV": 4.046, "highest_filled_state_shares": {"Si": 0.0, "O": 0.95, "Hf": 0.03, "Sm": 0.01}, "lowest_empty_state_shares": {"Si": 0.03, "O": 0.59, "Hf": 0.07, "Sm": 0.31}, "threshold_shift_V": -1.163, "largest_force_left_eV_per_angstrom": 0.109, "dopants": {"Sm": {"effective_coordination_number": 5.3, "oxygen_bond_angstrom": 2.316, "share_of_its_oxygens_on_Si": 0.31, "share_of_its_oxygens_on_Hf": 0.72}}, "Si_O_Si_bridges": 42, "oxygens_on_one_Si": 12, "O_O_bonds": 0}, "structure_from_the_learned_potentials": {"cell_angstrom": [10.5, 10.5, 31.0], "elements": "Si O O Si O O O O O O O O O O Si O O O O Si O Si O Si O O O Si O O Si O Si Si O O O O O Si O O Si Si Si Si Si O O O O O O Si Si O O O Si Si Si Si O O O O O O Si Si O O O O Hf O O Hf Hf O O Hf O O O O O Hf Hf O O Hf Hf O O Hf O O O O O Hf O O O Hf Hf Hf O O Hf O O O Hf O O O O O O O O Hf O Hf Hf Hf Hf O O O O O O O O Hf Hf Hf Hf O O O Sm Sm O Sm Sm Sm O Sm O O Sm Sm O O O Sm O Sm Sm O O O O O O O O O Sm O", "tags": "100111110011010010000000101011011001100100010100000110010011110011111001221221222221111112221121211121212221121212221122112211212111221212221111111111111111111111111111111111", "positions_angstrom": [[5.772, 4.936, 9.981], [6.033, 1.217, 6.47], [3.886, 8.082, 8.786], [3.683, 2.689, 14.185], [0.149, 9.214, 17.223], [2.999, 8.166, 12.609], [10.068, 0.325, 10.077], [6.121, 3.292, 9.959], [4.447, 2.524, 8.196], [1.002, 2.716, 5.433], [3.366, 2.116, 12.687], [7.926, 2.668, 11.799], [8.086, 0.843, 8.156], [1.702, 7.885, 10.049], [3.244, 1.565, 8.726], [6.092, 9.52, 8.002], [1.689, 3.917, 11.659], [9.304, 9.105, 8.205], [6.905, 5.936, 6.198], [1.547, 9.244, 6.037], [5.449, 5.414, 8.449], [9.769, 4.477, 8.666], [0.288, 3.91, 7.566], [2.596, 6.413, 6.16], [7.864, 2.112, 14.268], [10.462, 9.365, 5.758], [7.807, 9.699, 10.326], [6.982, 0.121, 7.172], [1.158, 6.42, 12.132], [4.751, 5.552, 11.037], [2.14, 1.703, 6.048], [9.778, 4.636, 12.409], [6.608, 9.58, 11.404], [4.805, 9.402, 8.973], [7.857, 9.764, 6.104], [8.875, 3.328, 9.413], [5.234, 9.556, 10.534], [8.753, 5.523, 7.976], [1.642, 5.239, 5.562], [2.195, 2.374, 11.616], [5.622, 3.816, 6.297], [9.032, 7.354, 6.141], [8.516, 5.862, 6.412], [7.895, 1.392, 12.834], [4.952, 2.414, 6.646], [10.478, 0.15, 11.653], [9.152, 8.893, 6.569], [4.192, 6.049, 6.14], [2.104, 0.169, 5.496], [2.278, 7.878, 5.455], [9.487, 4.816, 5.55], [2.786, 2.001, 10.178], [0.598, 9.171, 11.971], [5.515, 5.344, 6.813], [2.284, 7.912, 8.537], [6.665, 0.363, 12.445], [2.138, 6.531, 7.715], [2.01, 1.713, 7.684], [8.821, 10.282, 9.202], [1.662, 7.956, 11.676], [0.481, 5.017, 11.457], [7.66, 3.556, 10.467], [3.814, 0.082, 8.564], [1.738, 9.137, 7.64], [0.129, 5.183, 9.882], [1.029, 1.321, 11.973], [7.344, 5.182, 10.609], [9.564, 0.761, 15.964], [10.442, 9.968, 15.701], [0.465, 4.179, 5.975], [3.65, 2.209, 5.698], [6.644, 8.23, 12.293], [7.258, 10.088, 25.5], [2.01, 3.077, 25.518], [10.004, 7.19, 16.316], [2.011, 10.081, 25.506], [4.454, 6.574, 25.567], [2.127, 8.388, 21.464], [5.883, 3.077, 24.026], [9.698, 3.081, 25.564], [7.258, 3.084, 25.494], [0.638, 10.082, 24.034], [9.7, 6.584, 25.558], [1.576, 7.029, 16.157], [6.12, 6.541, 21.81], [6.176, 10.04, 21.877], [8.623, 10.294, 21.13], [4.914, 3.106, 20.074], [7.54, 4.836, 21.426], [2.01, 6.584, 25.516], [4.454, 3.072, 25.562], [0.64, 3.083, 24.043], [2.311, 4.802, 21.364], [9.023, 8.209, 19.801], [10.023, 4.832, 23.748], [5.488, 4.817, 15.656], [2.046, 8.329, 23.554], [0.897, 10.033, 21.96], [1.403, 10.048, 15.042], [3.772, 4.833, 19.849], [7.295, 8.331, 23.549], [10.146, 6.548, 20.144], [10.021, 8.333, 23.742], [0.906, 6.61, 21.881], [2.05, 4.834, 23.561], [8.553, 8.332, 25.131], [3.302, 1.324, 25.139], [7.482, 1.367, 21.492], [3.422, 6.778, 21.41], [7.296, 4.839, 23.545], [2.076, 1.239, 21.428], [4.453, 10.074, 25.564], [9.582, 8.768, 14.924], [9.699, 10.082, 25.557], [8.549, 1.332, 25.128], [7.293, 1.332, 23.542], [0.949, 1.231, 19.825], [6.286, 4.852, 19.743], [10.022, 1.335, 23.744], [4.767, 1.325, 23.743], [9.881, 6.332, 18.046], [6.271, 1.51, 19.939], [4.772, 4.828, 23.752], [3.302, 8.324, 25.14], [6.048, 3.216, 21.863], [4.928, 6.536, 20.085], [8.55, 4.832, 25.131], [7.665, 8.368, 21.335], [5.884, 10.078, 24.032], [0.956, 3.079, 21.89], [8.686, 6.57, 21.674], [3.409, 2.846, 21.355], [2.046, 1.336, 23.554], [4.77, 8.326, 23.749], [4.079, 8.023, 18.892], [7.26, 6.583, 25.51], [7.598, 4.166, 16.266], [0.641, 6.582, 24.04], [5.889, 6.578, 24.037], [3.305, 4.825, 25.144], [4.535, 1.26, 17.063], [8.618, 3.011, 21.517], [6.378, 8.197, 19.75], [5.205, 3.115, 16.909], [3.426, 9.691, 14.546], [5.096, 10.107, 19.96], [8.831, 4.916, 19.791], [4.939, 6.718, 12.818], [7.521, 8.018, 14.364], [1.811, 5.56, 14.521], [8.958, 1.668, 18.665], [9.946, 10.189, 19.326], [9.979, 5.683, 15.015], [2.438, 3.551, 14.744], [2.235, 8.354, 17.738], [7.689, 5.587, 17.947], [3.305, 10.055, 21.114], [3.899, 1.295, 15.062], [3.996, 5.938, 14.653], [5.699, 8.362, 17.096], [3.728, 9.703, 16.782], [10.174, 3.089, 19.966], [8.429, 4.365, 14.063], [1.173, 8.196, 19.695], [6.242, 0.271, 17.249], [6.75, 5.864, 14.144], [5.485, 8.565, 14.893], [1.003, 4.905, 19.909], [5.587, 6.126, 17.265], [7.847, 7.472, 16.536], [3.959, 1.499, 18.954], [5.079, 3.487, 14.174], [7.9, 1.822, 16.74], [9.203, 0.422, 12.617]]}, "structure_after_r2SCAN": {"cell_angstrom": [10.5, 10.5, 31.0], "elements": "Si O O Si O O O O O O O O O O Si O O O O Si O Si O Si O O O Si O O Si O Si Si O O O O O Si O O Si Si Si Si Si O O O O O O Si Si O O O Si Si Si Si O O O O O O Si Si O O O O Hf O O Hf Hf O O Hf O O O O O Hf Hf O O Hf Hf O O Hf O O O O O Hf O O O Hf Hf Hf O O Hf O O O Hf O O O O O O O O Hf O Hf Hf Hf Hf O O O O O O O O Hf Hf Hf Hf O O O Sm Sm O Sm Sm Sm O Sm O O Sm Sm O O O Sm O Sm Sm O O O O O O O O O Sm O", "tags": "100111110011010010000000101011011001100100010100000110010011110011111001221221222221111112221121211121212221121212221122112211212111221212221111111111111111111111111111111111", "positions_angstrom": [[5.714, 4.806, 9.945], [6.033, 1.217, 6.47], [3.886, 8.082, 8.786], [3.774, 2.752, 14.071], [0.064, 9.323, 17.085], [2.948, 8.172, 12.471], [10.07, 0.375, 10.058], [6.166, 3.197, 9.817], [4.447, 2.524, 8.196], [1.002, 2.716, 5.433], [3.409, 2.134, 12.598], [7.862, 2.572, 11.747], [8.086, 0.843, 8.156], [1.628, 7.893, 9.998], [3.244, 1.565, 8.726], [6.092, 9.52, 8.002], [1.715, 3.965, 11.636], [9.304, 9.105, 8.205], [6.905, 5.936, 6.198], [1.547, 9.244, 6.037], [5.449, 5.414, 8.449], [9.769, 4.477, 8.666], [0.288, 3.91, 7.566], [2.596, 6.413, 6.16], [7.709, 2.047, 14.222], [10.462, 9.365, 5.758], [7.823, 9.699, 10.296], [6.982, 0.121, 7.172], [1.058, 6.456, 12.064], [4.602, 5.3, 10.956], [2.14, 1.703, 6.048], [9.788, 4.561, 12.341], [6.605, 9.516, 11.329], [4.805, 9.402, 8.973], [7.857, 9.764, 6.104], [8.905, 3.327, 9.428], [5.211, 9.62, 10.518], [8.753, 5.523, 7.976], [1.642, 5.239, 5.562], [2.194, 2.411, 11.592], [5.622, 3.816, 6.297], [9.032, 7.354, 6.141], [8.516, 5.862, 6.412], [7.843, 1.322, 12.816], [4.952, 2.414, 6.646], [10.474, 0.2, 11.637], [9.152, 8.893, 6.569], [4.192, 6.049, 6.14], [2.104, 0.169, 5.496], [2.278, 7.878, 5.455], [9.487, 4.816, 5.55], [2.738, 2.013, 10.147], [0.56, 9.204, 11.924], [5.515, 5.344, 6.813], [2.284, 7.912, 8.537], [6.68, 0.205, 12.468], [2.138, 6.531, 7.715], [2.01, 1.713, 7.684], [8.838, 10.296, 9.19], [1.591, 7.976, 11.611], [0.466, 5.017, 11.402], [7.648, 3.491, 10.435], [3.814, 0.082, 8.564], [1.738, 9.137, 7.64], [0.137, 5.215, 9.837], [1.025, 1.366, 11.972], [7.247, 5.087, 10.678], [9.554, 0.95, 15.889], [10.392, 10.139, 15.603], [0.465, 4.179, 5.975], [3.65, 2.209, 5.698], [6.616, 8.085, 12.05], [7.181, 10.194, 25.358], [1.933, 3.183, 25.376], [9.907, 7.337, 16.161], [1.933, 10.188, 25.364], [4.376, 6.68, 25.425], [2.087, 8.5, 21.355], [5.805, 3.183, 23.884], [9.62, 3.187, 25.422], [7.18, 3.19, 25.352], [0.56, 10.188, 23.892], [9.622, 6.69, 25.416], [1.445, 7.125, 15.884], [6.064, 6.65, 21.682], [6.108, 10.145, 21.737], [8.539, 10.345, 21.07], [4.868, 3.217, 19.968], [7.504, 4.924, 21.315], [1.933, 6.69, 25.374], [4.376, 3.178, 25.42], [0.562, 3.189, 23.901], [2.273, 4.918, 21.243], [8.919, 8.252, 19.672], [9.946, 4.938, 23.606], [5.339, 4.903, 15.632], [1.969, 8.436, 23.412], [0.816, 10.149, 21.781], [1.343, 10.243, 14.932], [3.726, 4.928, 19.727], [7.217, 8.437, 23.407], [10.112, 6.668, 20.046], [9.944, 8.439, 23.6], [0.85, 6.725, 21.762], [1.972, 4.94, 23.419], [8.475, 8.438, 24.989], [3.225, 1.43, 24.997], [7.439, 1.464, 21.35], [3.366, 6.876, 21.289], [7.219, 4.946, 23.403], [2.074, 1.355, 21.3], [4.376, 10.18, 25.422], [9.544, 8.955, 14.798], [9.622, 10.188, 25.415], [8.472, 1.438, 24.986], [7.216, 1.439, 23.4], [1.045, 1.357, 19.645], [6.24, 4.932, 19.637], [9.944, 1.441, 23.602], [4.689, 1.431, 23.601], [9.925, 6.484, 17.901], [6.26, 1.67, 19.773], [4.694, 4.934, 23.61], [3.225, 8.43, 24.998], [5.998, 3.309, 21.74], [4.872, 6.621, 19.968], [8.472, 4.938, 24.989], [7.583, 8.422, 21.218], [5.806, 10.184, 23.89], [0.916, 3.194, 21.747], [8.64, 6.663, 21.594], [3.375, 2.971, 21.267], [1.969, 1.443, 23.412], [4.693, 8.432, 23.607], [4.001, 8.104, 18.806], [7.182, 6.689, 25.368], [7.453, 4.231, 16.178], [0.563, 6.689, 23.898], [5.811, 6.684, 23.895], [3.228, 4.931, 25.002], [4.369, 1.337, 16.978], [8.568, 3.112, 21.386], [6.344, 8.204, 19.583], [5.04, 3.202, 16.792], [3.381, 9.802, 14.308], [5.045, 10.2, 19.78], [8.81, 5.059, 19.691], [4.846, 6.616, 12.712], [7.495, 8.136, 14.171], [1.624, 5.508, 14.369], [8.884, 1.702, 18.634], [9.975, 10.245, 19.302], [9.73, 5.823, 14.872], [2.496, 3.515, 14.687], [2.143, 8.358, 17.584], [7.65, 5.744, 17.854], [3.254, 10.152, 21.036], [4.054, 1.373, 14.917], [3.851, 5.987, 14.644], [5.626, 8.478, 16.974], [3.612, 9.833, 16.651], [10.177, 3.2, 19.786], [8.194, 4.367, 13.917], [1.095, 8.311, 19.605], [6.059, 0.356, 17.25], [6.606, 5.966, 14.114], [5.408, 8.674, 14.711], [1.018, 5.08, 19.758], [5.467, 6.199, 17.193], [7.781, 7.631, 16.42], [3.861, 1.642, 18.875], [5.114, 3.644, 13.984], [7.751, 1.896, 16.728], [9.199, 0.437, 12.597]]}, "notes_on_the_results": {"known_limit": "Where our DFT code holds a lanthanide's 4f shell in the core, it uses pslibrary's PAW files with an added f projector. That projector was set by agreement with VASP, so a repeat in VASP isn't wholly independent. "}, "run_times": ["melt and quench of 2 cells with the learned potential PET-MAD, 64 runs (174 atoms): 2,109 to 6,602 s each on 4 vCPUs (AMD EPYC, Intel Xeon).", "r²SCAN relaxation in our DFT code, 126 runs (174 atoms): 210 to 1,578 s each on 16 vCPUs (AMD EPYC, Intel Xeon).", "HSE06 single point in our DFT code, 4 runs (174 atoms): 785 to 1,140 s each on 16 vCPUs (AMD EPYC, Intel Xeon)."]}